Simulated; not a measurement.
{"formula": "CaNbO3", "space_group": "R3c", "property": "magnetic moments under pressure", "method": {"name": "r²SCAN, from cells of slightly less and more volume with the shape and atoms relaxed, at 0 K", "program": "dft", "known_error": "In our tests of r²SCAN on three strongly magnetic metals, the net moment's fall with pressure was within 12% of the measured one in two of them, but three times too small in YFe₂, and in 29 crystals whose d ln m/d ln V was 1 or more, another meta-GGA found no magnetic order in half, and typically differed by a factor of two in the rest."}, "notes": ["The remaining notes are on the crystal's structure and ground state.", "Without a U, r²SCAN can turn an insulating oxide or halide with moments into a metal.", "r²SCAN can give a metal moments that are too large, or that the real one lacks, and can choose the wrong order."], "caution": "Some of these results are doubtful; see the notes after them.", "values": {"log_moment_slope_with_log_volume": null, "hydrostatic_bulk_modulus_GPa": 153}, "structure": {"cell": {"a": 5.6, "c": 13.708}, "sites": [["Ca", "6a", 0, 0, 0], ["Nb", "6a", 0, 0, 0.2358], ["O", "18b", 0.0898, 0.3376, 0.3162]], "relaxed_in": "r²SCAN", "starting_structure": "a calculated one from the Open Quantum Materials Database"}, "ground_state": {"method": "r²SCAN", "program": "dft", "energy_above_hull_meV_per_atom": 84, "magnetic_order": "ferromagnetic", "kind_of_order_is_decided_in_this_method": false}, "notes_on_the_results": {"notes": ["With 2% less and more volume (steps of 0.02 in ln V), and the shape and atoms relaxed, in the same magnetic order, the pressure changes by +3.10 and −3.03 GPa, which is a bulk modulus of 153 GPa. Each 1% of volume changes a by 0.08% and c by 0.84%.", "The moments are too weak for a slope, at 0.037 μB per atom. From the squeezed cell to the stretched one, the integral of the spin density's size is 0.034, 0.037 and 0.039 μB per atom.", "Its elastic constants didn't settle whether the structure is mechanically stable, and these results are for it with its symmetry kept.", "The remaining notes are on the crystal's structure and ground state.", "Another structure of this formula, one from the Materials Project in space group Pnma, lies 23 meV per atom below the crystal.", "The magnetic order is undecided, since a rougher run with opposed spins, which are slight within the atomic spheres, ended near or below parallel spins and wasn't followed up."]}, "run_times": {"this_property": ["r²SCAN relaxation in a fixed cell, 7 runs (10 atoms, 9×9×9 k-mesh, spin-polarised): from 17 s (3 steps) to 38 s (5 steps) on 16 vCPUs (AMD EPYC), summing to 3.1 min."]}}